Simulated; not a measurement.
{"formula": "Y4Rh2Au", "space_group": "R-3m", "property": "plasma frequency and Fermi velocity", "method": {"name": "r²SCAN", "program": "The DFT code and BoltzTraP2 26.3.1", "known_error": "In our tests on 28 metals, its plasma frequencies missed the measured ones by 13% in the median and were mostly too high, most of all in the magnets Fe and FeSn, at 1.7 and 2.6 times the measured."}, "notes": ["BoltzTraP2 interpolated the bands from 144 irreducible k-points. The sums over the Fermi surface are at 300 K, without spin–orbit coupling. The plasma frequency is Drude's, unscreened. All electrons are taken to have one mean free path λ, which isn't calculated. Correlations that make electrons heavier are left out."], "values": {"plasma_frequency_eV": 4.01, "rms_fermi_velocity_1e5_m_per_s": 5.07, "resistivity_times_mean_free_path_1e-16_ohm_m2": 16.1, "lowest_plasma_frequency_eV": 3.8, "highest_plasma_frequency_eV": 4.11, "resistivity_times_mean_free_path_along_best_axis_1e-16_ohm_m2": 15.4, "resistivity_times_mean_free_path_along_worst_axis_1e-16_ohm_m2": 17.7}, "structure": {"cell": {"a": 4.878, "c": 23.845}, "sites": [["Y", "6c", 0, 0, 0.1278], ["Y", "6c", 0, 0, 0.3786], ["Rh", "6c", 0, 0, 0.2504], ["Au", "3a", 0, 0, 0]], "relaxed_in": "r²SCAN", "starting_structure": "a calculated one from the Alexandria database"}, "ground_state": {"method": "r²SCAN", "program": "dft", "energy_above_hull_meV_per_atom": 64, "magnetic_order": "none"}, "notes_on_the_results": {"notes": ["The plasma frequency is 4.11 eV in the ab plane and 3.80 along c, with a root mean square of 4.01. On their own k-mesh, these sums have 0.56 states per eV and atom at the Fermi level.", "The resistivity times λ is 15.4 × 10⁻¹⁶ Ω m² in the ab plane and 17.7 along c, with a harmonic mean of 16.1."]}, "run_times": {"this_property": ["r²SCAN single point with band energies, 2 runs (7 atoms, 256 k-points): 13 s (bands at 58 k-points) and 16 s (bands at 144 k-points) on 4 vCPUs (AMD EPYC).", "r²SCAN single point with band energies (7 atoms, 256 k-points, bands at 320 k-points): 11 s on 16 vCPUs (AMD EPYC).", "BoltzTraP2, band interpolation and Boltzmann transport, 2 runs (7 atoms, 4 bands): 3 s (144 irreducible k-points) and 4 s (58 irreducible k-points) on 4 vCPUs (AMD EPYC).", "Together these used 5.3 vCPU-minutes."]}}